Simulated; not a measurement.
{"formula": "ScCo2P2", "space_group": "P4/nmm", "property": "electric field gradients and quadrupole couplings", "method": {"name": "r²SCAN", "program": "dft", "known_error": "In our tests on 74 crystals, none a known magnet or with a U, 83 quadrupole couplings lay typically 10% from the measured ones, but small ones can be far off, and in four salts with nearly degenerate d orbitals Fe's Mössbauer splittings were mostly 1.6 to 3 times too large."}, "notes": ["The gradients are for atoms at rest. Vzz is the tensor's principal value of largest size. A coupling is the size of eQVzz/h, for the isotope's tabulated quadrupole moment Q (Stone, IAEA, INDC(NDS)-0833, 2021). A site's number counts its element's sites in the structure's order.", "The gradients are those of the magnetic state, whose order, uneven filling of the orbitals or slight distortion can give a site a gradient or an asymmetry that the structure's symmetry forbids. Where it makes a site's atoms differ, the largest is given. An NQR line leaves out the hyperfine field of that order, which would split it.", "The remaining notes are on the crystal's structure and ground state.", "r²SCAN puts the magnetic metals Cr, Fe and Co too low in energy beside many of their compounds, so one that has been made can seem unstable, most of all where that element is among its competing phases.", "r²SCAN can give a metal moments that are too large, or that the real one lacks, and can choose the wrong order."], "caution": "The crystal's structure or ground state is in some doubt; see the notes after the results.", "values": {"sites": {"Sc": {"Vzz_1e21_V_per_m2": 0.29, "asymmetry": 0.0, "Vzz_axis": "along c (towards a neighbouring Co)", "isotope": "45Sc", "quadrupole_coupling_size_MHz": 1.53, "highest_NQR_line_MHz": 0.327}, "Co1": {"Vzz_1e21_V_per_m2": -3.08, "asymmetry": 0.0, "isotope": "59Co", "quadrupole_coupling_size_MHz": 31.3, "highest_NQR_line_MHz": 6.7}, "Co2": {"Vzz_1e21_V_per_m2": -2.12, "asymmetry": 0.0, "isotope": "59Co", "quadrupole_coupling_size_MHz": 21.5, "highest_NQR_line_MHz": 4.61}, "P1": {"Vzz_1e21_V_per_m2": -3.75, "asymmetry": 0.0}, "P2": {"Vzz_1e21_V_per_m2": -1.43, "asymmetry": 0.0}}}, "structure": {"origin_choice": 2, "cell": {"a": 3.8, "c": 8.838}, "sites": [["Sc", "2c", 0.25, 0.25, 0.2559], ["Co", "2a", 0.75, 0.25, 0], ["Co", "2c", 0.25, 0.25, 0.6178], ["P", "2b", 0.75, 0.25, 0.5], ["P", "2c", 0.25, 0.25, 0.8643]], "relaxed_in": "r²SCAN", "starting_structure": "a calculated one from the Alexandria database"}, "ground_state": {"method": "r²SCAN", "program": "dft", "energy_above_hull_meV_per_atom": 71, "magnetic_order": "ferromagnetic", "kind_of_order_is_decided_in_this_method": false}, "notes_on_the_results": {"notes": ["At Co1, Co2, P1 and P2, a coarser mesh of k-points may change the gradient by up to a quarter, or by 0.04 × 10²¹ V/m² where it is small.", "The remaining notes are on the crystal's structure and ground state.", "Another structure of this formula, one from OQMD in space group I4/mmm, lies 62 meV per atom below the crystal.", "The magnetic order is undecided, since the lowest states are too close to rank with confidence."]}, "run_times": {"this_property": ["r²SCAN single point with electric field gradients, 2 runs (10 atoms, spin-polarised): 47 s (1,440 k-points) and 86 s (3,072 k-points) on 16 vCPUs (Intel Xeon)."]}}